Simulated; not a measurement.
{"material": "amorphous SiO₂/largely crystalline HfO₂ with an oxide layer of 50% V and 50% W", "family": "dipole layers between amorphous silica and largely crystalline hafnia", "design": {"dopant": "V", "codopant": "W", "share": 50}, "added_cations_1e14_per_cm2": {"V": 3.63, "W": 3.63}, "method": "Learned potentials made this structure. NEP89 quenched the two films, and PET-MAD relaxed them, and then, with every mass set to 25 u, melted the middle of the stack at 5000 K, held it at 3200 K for 4.5 ps, cooled it to 1400 K in 9 ps and then to 100 K, and relaxed it. r²SCAN at 500 eV (PAW, Γ point, dipole correction) then relaxed it for up to 12 steps, towards 0.12 eV/Å. Atoms tagged 0 stayed where the potentials put them, and those tagged 2 moved as one body. The undoped stacks' and crystalline oxides' values were calculated beforehand in the DFT code, with the same PAW files. A threshold shift is the vacuum step of a blank, which is the same stack with a layer of HfO₂, less this stack's. Each film's order is measured by the strongest Bragg peak of its outermost 12 cations, which is 1 in a perfect crystal. With only that many atoms, even a glass has a sizeable peak by chance. They are mostly atoms that are held during the melt, so either film can be less ordered nearer the layer. A cell counts only if a chain of bonds to oxygen joins the silica to the hafnia. By our own rule, a bond is within 1.25 times the sum of two covalent radii, or 3.1 Å for Ag, Cd, Hg, Tl, Pb, Bi and Po. This test wasn't applied to the blank's cells, or to those of the check against measurements.", "check_against_measurements": "This method missed its check: for six elements, differences between mean shifts were 0.32 V off, where 0.25 was allowed and predicting no change gives 0.44. That supports a large change's direction, and not its size. The other quantities are unchecked. No measured shift was compared for V. No measured shift was compared for W.", "limits": "There is no silicon channel, gate metal or fixed charge, and the layer was put at the interface by hand. The potentials have no explicit long-range electrostatics. PET-MAD's energies favour large dipoles more than r²SCAN's do, so it probably exaggerates differences between layers. The slab's free faces can set its gap. The melt's height is fixed by an assumed volume for each oxide, which the added thickness mostly repeats.", "zero_of_the_shifts": "The blank only adds HfO₂ to HfO₂, which should shift nothing, yet its vacuum step lies 0.26 ± 0.05 V from that of the stack with no layer, for an unknown cause. So the zero of these shifts is unsure by about that much, and those from the blank were mostly more negative than the measured ones. This layer's mean shift is negative from the blank and positive from the stack with no layer, so the calculation doesn't show which way it moves a threshold.", "threshold_shift_of_all_cells_V": {"mean": -0.227, "standard_error": 0.069, "cells": 107, "mean_from_the_stack_with_no_layer": 0.031}, "r2SCAN": {"vacuum_step_hafnia_less_silica_eV": -1.369, "slab_gap_eV": 2.758, "highest_filled_state_shares": {"O": 0.96, "Si": 0.0, "Hf": 0.02, "W": 0.0, "V": 0.01}, "lowest_empty_state_shares": {"O": 0.24, "Si": 0.0, "Hf": 0.02, "W": 0.06, "V": 0.68}, "threshold_shift_V": -0.18, "largest_force_left_eV_per_angstrom": 0.085, "dopants": {"V": {"effective_coordination_number": 3.7, "oxygen_bond_angstrom": 1.711, "share_of_its_oxygens_on_Si": 0.0, "share_of_its_oxygens_on_Hf": 0.4}, "W": {"effective_coordination_number": 4.7, "oxygen_bond_angstrom": 1.838, "share_of_its_oxygens_on_Si": 0.2, "share_of_its_oxygens_on_Hf": 0.45}}, "strongest_Bragg_peak_of_the_outermost": {"Hf": 1.0, "Si": 0.69}, "fewest_bonds_to_cut_to_part_the_films": 3, "Si_O_Si_bridges": 46, "oxygens_on_one_Si": 4, "O_O_bonds": 0}, "structure_from_the_learned_potentials": {"cell_angstrom": [10.5, 10.5, 31.0], "elements": "O O Si O O O O O O O Si O O O Si Si O O Si Si O O Si Si O O Si O Si Si O Si Si Si Si Si O Si Si O Si O Si O O O O O Si O O O O O O Si O O O O O O O Si O O Si O O O O O Hf O O Hf O O O O O Hf Hf Hf O Hf O O O O Hf O O O Hf O O Hf Hf O O O O O O O Hf O O O Hf Hf Hf O O O O O O O O Hf O O O Hf Hf Hf O Hf O Hf O O Hf O O O O Hf Hf Hf O O W O O O O O O W O O O W O O O O O W O O O O O V O V V V O O", "tags": "010111010010110100001001011111000111000000000101000011110111110111111000211212212211112222212211112211211212211121122121221121121222211211221221111111111111111111111111111111", "positions_angstrom": [[8.918, 8.432, 8.661], [3.276, 10.474, 12.498], [9.775, 1.052, 7.427], [7.954, 10.118, 10.446], [9.925, 8.191, 11.018], [5.601, 0.638, 11.313], [4.837, 8.443, 8.259], [8.589, 5.485, 18.234], [6.283, 1.078, 8.875], [0.777, 1.049, 6.84], [6.518, 7.724, 12.281], [5.702, 6.305, 5.83], [1.027, 10.405, 10.966], [4.879, 6.542, 10.229], [7.134, 6.383, 6.703], [1.69, 10.143, 12.433], [3.78, 4.45, 5.576], [2.109, 9.531, 5.715], [1.842, 8.138, 6.556], [5.511, 2.351, 8.229], [7.555, 7.946, 13.537], [2.535, 3.349, 7.529], [4.111, 5.93, 6.226], [7.919, 3.784, 10.686], [6.579, 3.515, 8.006], [1.439, 8.58, 12.729], [0.557, 1.232, 10.192], [3.788, 4.89, 11.856], [0.524, 7.498, 11.979], [8.567, 8.621, 10.228], [4.159, 5.885, 7.85], [8.142, 3.76, 7.728], [2.794, 3.078, 9.098], [0.54, 1.61, 14.606], [2.234, 5.018, 11.347], [10.318, 3.406, 12.343], [8.94, 2.442, 7.128], [2.239, 0.499, 6.413], [9.228, 8.556, 7.07], [8.087, 7.658, 6.301], [5.133, 6.892, 8.693], [8.111, 5.044, 6.703], [3.501, 2.99, 6.265], [4.367, 2.756, 9.298], [4.866, 2.257, 6.755], [1.877, 8.565, 18.019], [2.849, 6.98, 5.907], [6.435, 4.461, 10.856], [3.508, 9.333, 8.588], [3.264, 0.193, 7.694], [6.653, 6.576, 8.245], [2.259, 8.384, 8.125], [7.412, 7.684, 10.912], [1.558, 6.495, 11.242], [1.218, 4.225, 12.32], [4.481, 10.004, 11.536], [0.204, 7.961, 6.613], [2.265, 4.387, 9.866], [10.424, 2.234, 11.253], [4.58, 2.189, 15.356], [5.3, 8.756, 12.153], [1.834, 2.075, 15.373], [8.663, 4.085, 9.239], [6.902, 0.853, 10.377], [3.69, 9.658, 10.147], [8.974, 4.23, 11.867], [5.242, 5.439, 11.376], [1.912, 1.833, 9.576], [10.216, 2.801, 13.834], [9.102, 10.183, 6.818], [2.8, 1.732, 5.482], [9.939, 0.973, 9.047], [10.304, 8.061, 25.091], [6.565, 5.103, 20.029], [6.614, 2.428, 19.776], [6.804, 2.813, 25.093], [1.676, 5.24, 21.843], [1.557, 4.106, 25.465], [3.304, 1.338, 23.704], [5.045, 10.401, 21.741], [10.303, 9.312, 23.507], [3.304, 2.812, 25.091], [5.019, 1.223, 20.011], [10.242, 9.39, 21.396], [1.457, 5.634, 18.172], [8.337, 6.238, 20.007], [8.554, 1.667, 25.518], [3.304, 6.588, 23.706], [6.805, 6.588, 23.705], [8.553, 9.356, 25.465], [8.555, 5.475, 23.993], [8.46, 10.42, 21.912], [10.305, 6.59, 23.702], [1.553, 1.665, 25.516], [1.596, 1.271, 20.074], [5.096, 7.859, 21.681], [7.738, 0.35, 13.912], [10.382, 3.988, 21.348], [3.304, 8.062, 25.093], [5.054, 1.666, 25.517], [1.617, 10.488, 21.824], [3.044, 10.405, 16.196], [10.304, 1.339, 23.705], [5.187, 9.276, 15.107], [5.046, 5.268, 21.883], [5.055, 6.916, 25.517], [8.381, 4.029, 16.921], [6.803, 9.311, 23.509], [10.303, 4.063, 23.511], [7.667, 2.661, 15.372], [6.854, 9.129, 21.308], [8.351, 1.334, 19.59], [6.806, 8.06, 25.092], [1.329, 8.075, 21.104], [6.83, 10.41, 19.762], [5.05, 4.106, 25.466], [8.551, 4.108, 25.467], [7.168, 10.366, 16.646], [6.804, 1.338, 23.706], [5.074, 2.646, 21.704], [8.557, 6.915, 25.518], [5.054, 0.225, 23.992], [10.497, 3.886, 16.697], [4.664, 9.088, 17.724], [3.304, 4.062, 23.508], [3.306, 3.711, 21.466], [6.818, 3.679, 21.398], [1.553, 0.226, 23.99], [1.446, 2.694, 21.672], [5.054, 5.476, 23.993], [5.054, 9.356, 25.466], [8.553, 0.227, 23.992], [6.804, 4.061, 23.51], [6.593, 7.389, 16.39], [3.285, 9.04, 21.404], [1.552, 9.356, 25.464], [0.635, 3.187, 19.363], [8.452, 5.153, 21.837], [3.304, 9.31, 23.508], [10.304, 2.812, 25.093], [1.764, 6.348, 20.06], [1.553, 5.476, 23.993], [1.553, 6.915, 25.518], [0.893, 0.502, 13.501], [8.086, 0.954, 15.464], [4.319, 5.849, 15.812], [5.907, 6.264, 12.593], [8.758, 2.734, 21.049], [4.527, 1.337, 17.943], [9.514, 8.11, 15.595], [4.973, 6.319, 18.444], [3.409, 1.762, 16.504], [9.925, 0.905, 15.6], [3.48, 7.532, 20.023], [3.477, 5.116, 20.036], [8.874, 7.019, 14.468], [8.59, 5.46, 15.243], [6.402, 4.477, 16.831], [1.823, 0.811, 18.119], [3.286, 10.255, 19.81], [6.639, 7.531, 19.928], [5.06, 6.439, 20.296], [8.561, 2.226, 17.883], [10.318, 5.706, 20.244], [3.314, 2.332, 19.994], [7.652, 2.198, 10.821], [8.804, 8.082, 20.895], [5.549, 5.951, 16.8], [10.19, 0.318, 19.942], [1.2, 4.0, 17.854], [5.875, 9.034, 16.499], [2.859, 9.813, 17.871], [10.164, 6.729, 13.176], [2.736, 3.386, 17.364]]}, "structure_after_r2SCAN": {"cell_angstrom": [10.5, 10.5, 31.0], "elements": "O O Si O O O O O O O Si O O O Si Si O O Si Si O O Si Si O O Si O Si Si O Si Si Si Si Si O Si Si O Si O Si O O O O O Si O O O O O O Si O O O O O O O Si O O Si O O O O O Hf O O Hf O O O O O Hf Hf Hf O Hf O O O O Hf O O O Hf O O Hf Hf O O O O O O O Hf O O O Hf Hf Hf O O O O O O O O Hf O O O Hf Hf Hf O Hf O Hf O O Hf O O O O Hf Hf Hf O O W O O O O O O W O O O W O O O O O W O O O O O V O V V V O O", "tags": "010111010010110100001001011111000111000000000101000011110111110111111000211212212211112222212211112211211212211121122121221121121222211211221221111111111111111111111111111111", "positions_angstrom": [[8.918, 8.432, 8.661], [3.261, 10.571, 12.492], [9.775, 1.052, 7.427], [7.969, 10.165, 10.444], [9.943, 8.264, 11.001], [5.594, 0.648, 11.308], [4.837, 8.443, 8.259], [8.37, 5.949, 18.222], [6.283, 1.078, 8.875], [0.777, 1.049, 6.84], [6.488, 7.798, 12.236], [5.702, 6.305, 5.83], [0.94, 10.558, 11.101], [4.872, 6.574, 10.233], [7.134, 6.383, 6.703], [1.669, 10.279, 12.527], [3.78, 4.45, 5.576], [2.109, 9.531, 5.715], [1.842, 8.138, 6.556], [5.511, 2.351, 8.229], [7.511, 8.162, 13.473], [2.535, 3.349, 7.529], [4.111, 5.93, 6.226], [7.88, 3.825, 10.673], [6.579, 3.515, 8.006], [1.405, 8.702, 12.758], [0.531, 1.315, 10.194], [3.774, 4.964, 11.886], [0.551, 7.596, 11.971], [8.574, 8.668, 10.22], [4.159, 5.885, 7.85], [8.142, 3.76, 7.728], [2.794, 3.078, 9.098], [0.512, 1.859, 14.618], [2.232, 5.086, 11.347], [10.265, 3.538, 12.279], [8.94, 2.442, 7.128], [2.239, 0.499, 6.413], [9.228, 8.556, 7.07], [8.087, 7.658, 6.301], [5.133, 6.892, 8.693], [8.111, 5.044, 6.703], [3.501, 2.99, 6.265], [4.367, 2.756, 9.298], [4.866, 2.257, 6.755], [1.761, 9.217, 17.853], [2.849, 6.98, 5.907], [6.392, 4.488, 10.829], [3.508, 9.333, 8.588], [3.264, 0.193, 7.694], [6.653, 6.576, 8.245], [2.259, 8.384, 8.125], [7.4, 7.742, 10.881], [1.593, 6.59, 11.244], [1.173, 4.34, 12.314], [4.44, 10.049, 11.527], [0.204, 7.961, 6.613], [2.28, 4.393, 9.888], [10.4, 2.425, 11.137], [4.452, 2.926, 15.314], [5.223, 8.77, 12.13], [1.728, 2.621, 15.273], [8.663, 4.085, 9.239], [6.897, 0.882, 10.382], [3.646, 9.682, 10.145], [8.91, 4.348, 11.838], [5.236, 5.481, 11.392], [1.915, 1.828, 9.563], [10.088, 2.874, 13.731], [9.102, 10.183, 6.818], [2.8, 1.732, 5.482], [9.939, 0.973, 9.047], [10.075, 8.698, 25.02], [6.343, 5.708, 19.997], [6.431, 3.021, 19.747], [6.575, 3.45, 25.022], [1.447, 5.869, 21.775], [1.328, 4.743, 25.394], [3.075, 1.975, 23.633], [4.806, 11.046, 21.69], [10.073, 9.949, 23.436], [3.075, 3.449, 25.02], [4.806, 1.861, 19.972], [10.031, 10.004, 21.328], [1.176, 6.269, 18.081], [8.115, 6.839, 19.935], [8.325, 2.304, 25.446], [3.075, 7.226, 23.634], [6.576, 7.225, 23.634], [8.323, 9.993, 25.394], [8.325, 6.113, 23.922], [8.234, 11.072, 21.815], [10.076, 7.227, 23.63], [1.324, 2.302, 25.444], [1.387, 1.894, 19.966], [4.873, 8.506, 21.611], [7.815, 0.668, 14.0], [10.17, 4.616, 21.286], [3.075, 8.699, 25.021], [4.824, 2.303, 25.446], [1.404, 11.114, 21.749], [2.976, 11.063, 16.116], [10.074, 1.976, 23.634], [5.146, 9.91, 15.095], [4.775, 5.93, 21.814], [4.826, 7.553, 25.446], [8.145, 4.489, 16.915], [6.574, 9.948, 23.438], [10.074, 4.7, 23.44], [7.604, 3.035, 15.373], [6.637, 9.732, 21.242], [8.136, 1.881, 19.62], [6.576, 8.698, 25.021], [1.095, 8.707, 20.999], [6.588, 10.996, 19.709], [4.821, 4.744, 25.395], [8.321, 4.745, 25.396], [7.145, 10.814, 16.718], [6.575, 1.976, 23.634], [4.856, 3.302, 21.635], [8.327, 7.552, 25.446], [4.825, 0.862, 23.921], [10.276, 4.41, 16.628], [4.53, 9.734, 17.688], [3.075, 4.699, 23.436], [3.067, 4.34, 21.397], [6.627, 4.285, 21.342], [1.324, 0.863, 23.919], [1.213, 3.313, 21.596], [4.825, 6.113, 23.922], [4.824, 9.993, 25.394], [8.323, 0.864, 23.921], [6.574, 4.698, 23.438], [6.396, 7.916, 16.413], [3.054, 9.681, 21.327], [1.323, 9.993, 25.392], [0.455, 3.832, 19.281], [8.232, 5.78, 21.769], [3.075, 9.947, 23.437], [10.075, 3.449, 25.022], [1.535, 6.965, 19.967], [1.324, 6.113, 23.922], [1.324, 7.553, 25.446], [0.974, 0.638, 13.675], [8.108, 1.351, 15.528], [4.126, 6.447, 15.756], [5.949, 6.316, 12.58], [8.562, 3.35, 21.02], [4.364, 1.998, 17.894], [9.493, 8.416, 15.502], [4.751, 6.889, 18.39], [3.285, 2.445, 16.44], [9.949, 1.26, 15.729], [3.25, 8.155, 19.961], [3.221, 5.727, 19.951], [8.868, 7.3, 14.39], [8.399, 5.826, 15.209], [6.191, 5.0, 16.757], [1.677, 1.469, 18.019], [3.087, 10.878, 19.728], [6.413, 8.135, 19.857], [4.826, 7.07, 20.241], [8.4, 2.718, 17.896], [10.094, 6.343, 20.194], [3.098, 2.952, 19.942], [7.626, 2.237, 10.83], [8.573, 8.71, 20.835], [5.344, 6.488, 16.767], [10.003, 0.915, 19.869], [0.982, 4.621, 17.76], [5.769, 9.589, 16.502], [2.74, 10.471, 17.772], [10.162, 6.841, 13.153], [2.536, 4.041, 17.259]]}, "notes_on_the_results": {"note": "This is one small cell. Its step scatters from cell to cell by 0.6 to 1.2 V, depending on the layer, so only the mean of many is a prediction. A state's shares are as the DFT code divides it among the atoms, and another division would give other shares. In 26 of the 107 cells in the mean, cutting 3 bonds or fewer would part the two films. The other 81 have a mean shift of −0.27 ± 0.08 V."}, "run_times": ["melt and quench of 2 cells with the learned potential PET-MAD, 64 runs (174 atoms): 2,150 to 5,982 s each on 4 vCPUs (AMD EPYC, Intel Xeon).", "r²SCAN relaxation, 128 runs (174 atoms): 134 to 1,128 s each on 16 vCPUs (AMD EPYC, Intel Xeon).", "HSE06 single point (174 atoms): 727 s on 16 vCPUs (AMD EPYC)."]}